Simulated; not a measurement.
{"formula": "C10H9N", "space_group": "P2_1/c", "property": "orbital make-up of the electronic states", "method": {"name": "r²SCAN+rVV10, with Löwdin's projections of the states", "program": "our DFT code", "known_error": "In our tests on 61 crystals, our DFT code and VASP agreed within 0.05 eV on a centre and 1 point on a share nine times in ten, but another choice of orbitals often changes a share by 10 to 60% of itself, and typically moves a centre by 0.1 eV, or by 0.3 for an early metal's d and 0.7 for a metal's p."}, "notes": ["Our DFT code projects the states on free atoms' orbitals, made orthogonal by Löwdin's method, and our own script averages over energy, so counts and shares are approximate.", "A shell's centre is the mean energy of the middle 80% of its filled states, over all its element's atoms, and its marks are the means around their 10% and 90% points. Its count includes its share of the bonds, so a formally empty shell has one too.", "What a shell has below the lowest energy that is counted, as in the 2s bands of N, O and F, is left out, so its count can be short.", "Energies are from the valence-band top, and states are counted down to −12 eV. A shell may have gaps between its marks, so its centre is a mean and needn't be a level. Weight in a distant band can pull a mark far out, and the centre too.", "The shares of the highest filled and the lowest empty state are means over any states that are degenerate with them. Those within 0.3 eV can differ, since a flatter band nearby can outweigh that state.", "The rest of the states lies in shells that aren't named, such as most elements' outer s, or in no orbital, as between the atoms.", "The remaining notes are on the crystal's structure and ground state.", "In a crystal of molecules, the gap in r²SCAN+rVV10 was typically 35 to 45% narrower than by G₀W₀ in our tests."], "structure": {"cell": {"a": 6.058, "b": 7.211, "c": 16.404, "beta": 93.6}, "sites": [["C", "4e", 0.0157, 0.2367, 0.2293], ["C", "4e", 0.0516, 0.1937, 0.1494], ["C", "4e", 0.1126, 0.7615, 0.9195], ["C", "4e", 0.16, 0.2535, 0.8749], ["C", "4e", 0.1807, 0.2005, 0.2919], ["C", "4e", 0.3326, 0.2139, 0.4317], ["C", "4e", 0.3805, 0.1173, 0.2688], ["C", "4e", 0.3974, 0.0761, 0.1851], ["C", "4e", 0.4475, 0.5801, 0.1714], ["C", "4e", 0.471, 0.6289, 0.0915], ["H", "4e", 0.0083, 0.1888, 0.8925], ["H", "4e", 0.0422, 0.6573, 0.959], ["H", "4e", 0.138, 0.6983, 0.7558], ["H", "4e", 0.1501, 0.6165, 0.4575], ["H", "4e", 0.2658, 0.7061, 0.8979], ["H", "4e", 0.2971, 0.5143, 0.1896], ["H", "4e", 0.319, 0.2443, 0.9948], ["H", "4e", 0.3385, 0.6021, 0.0457], ["H", "4e", 0.4523, 0.5107, 0.3341], ["N", "4e", 0.2425, 0.1118, 0.1277]], "relaxed_in": "r²SCAN+rVV10", "starting_structure": "a measured one from the Crystallography Open Database"}, "values": {"filled_shells": {"C 2p": {"electrons_per_atom": 2.8, "centre_eV": -4.62, "lower_mark_eV": -9.0, "upper_mark_eV": -1.0}, "H 1s": {"electrons_per_atom": 0.7, "centre_eV": -5.32, "lower_mark_eV": -9.3, "upper_mark_eV": -2.9}, "N 2p": {"electrons_per_atom": 3.6, "centre_eV": -3.26, "lower_mark_eV": -9.2, "upper_mark_eV": -0.6}}, "shares_within_0.3_eV_of_the_valence_band_top_percent": {"C 2p": 93, "N 2p": 3, "H 1s": 3, "the rest": 1}, "shares_within_0.3_eV_of_the_conduction_band_bottom_percent": {"C 2p": 83, "N 2p": 12, "H 1s": 1, "the rest": 4}, "shares_of_the_highest_filled_state_percent": {"C 2p": 94, "N 2p": 3, "H 1s": 2, "the rest": 1}, "shares_of_the_lowest_empty_state_percent": {"C 2p": 84, "N 2p": 10, "H 1s": 1, "the rest": 4}}, "ground_state": {"method": "r²SCAN+rVV10", "program": "our DFT code", "energy_above_hull_meV_per_atom": 147, "magnetic_order": "none"}, "notes_on_the_results": {"notes": ["The remaining notes are on the crystal's structure and ground state.", "Its volume ends 6% smaller than in the measured structure from which it began. The calculation leaves out thermal and zero-point expansion."]}, "run_times": {"this_property": ["Our DFT code, r²SCAN+rVV10 single point with density of states (80 atoms, 48 k-points, 288-point k-mesh for the density of states): 5.0 min on 16 vCPUs (Intel Xeon)."]}}